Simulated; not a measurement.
{"formula": "Hf3Mn4P4", "space_group": "Immm", "property": "magnetocrystalline anisotropy and orbital moments", "method": {"name": "r²SCAN with spin–orbit coupling, in the projected form, by second variation, summed by tetrahedra, without the spins' canting", "program": "dft", "known_error": "On 20 ferromagnetic metals in our tests, given their measured structures and orders, it had the measured easy direction for 16 and the anisotropy constant within a factor of two for 10, but another order can reverse its sign. r²SCAN has no unique form for spins that can tilt. On 60 random magnets with small cells, in the DFT code but with smearing, older PAW data and coarser k-meshes, the spin–orbit part in its multicollinear form, which we trust less, differed from the projected form's by a median of 21%, and had the other sign for 6."}, "notes": ["With so heavy an element, second variation can be a third off a self-consistent result.", "The anisotropy is for 0 K, and includes the dipolar energy. We haven't tested the orbital moments against measurements.", "The remaining notes are on the crystal's structure and ground state.", "r²SCAN can give a metal moments that are too large, or that the real one lacks, and can choose the wrong order."], "values": {"anisotropy_constant_MJ_per_m3": 0.089, "anisotropy_energy_meV_per_magnetic_atom": 0.022, "easy_axis": "a", "hard_axis": "c", "direction_is_clear_of_the_k_point_error": false, "orbital_moments_μB": {"spins along a": {"Mn": 0.04}, "spins along b": {"Mn": 0.053}}}, "structure": {"cell": {"a": 3.554, "b": 6.964, "c": 12.63}, "sites": [["Hf", "2a", 0, 0, 0], ["Hf", "4j", 0.5, 0, 0.3824], ["Mn", "8l", 0, 0.3029, 0.3248], ["P", "4h", 0, 0.2085, 0.5], ["P", "4i", 0, 0, 0.2236]], "relaxed_in": "r²SCAN", "starting_structure": "a calculated one from the Alexandria database"}, "ground_state": {"method": "r²SCAN", "program": "dft", "energy_above_hull_meV_per_atom": 76, "magnetic_order": "antiferromagnetic"}, "notes_on_the_results": {"notes": ["In the calculated order, spins are parallel out to 2.70 Å, and opposed in all of the Mn–Mn pairs at 2.75 Å and in none at 3.55 Å. The real crystal's pattern can be another.", "Spin–orbit coupling is added to the collinear state by second variation. In r²SCAN the spin moments within atomic spheres are Mn ±2.52 μB.", "The easiest direction comes out as a. Spins along b cost 0.0218 meV per magnetic atom more, and along c, the hardest, 0.1809. The barrier between the first two is K = 0.089 MJ/m³, to within about 0.080 from the k-points and how they are summed. K is too near its error, so which direction is easier isn't settled.", "In meV per magnetic atom, the energy along b less that along a is made of −0.051 from spin–orbit coupling in second variation with smearing, +0.000 from removing the smearing and +0.073 from the dipolar fields between the atoms (without a sample's shape). Half the change in each element's spin–orbit energy is Hf −0.056, Mn −0.024, P +0.006. That splits what two elements cause together equally between them, and would add up to the first part if second order were exact. Here the shares add up to −0.074, which is far from it, so they are at best a rough guide to which element causes the anisotropy.", "Orbital moments are means over a site's atoms, projected on orthogonalised (Löwdin) atomic orbitals, in second variation, and positive where parallel to the atom's spin.", "The dipolar part is summed over the spin density of the run without spin–orbit coupling. It leaves out each atom's field on itself, taking an atom to be all the points that lie nearest to it. With touching spheres as the atoms, it would be +0.071 meV per magnetic atom, in place of +0.073.", "In its projected form, r²SCAN sees the spin density only along the direction that is being tested, so a tilt of the spins away from that direction has no exchange field. Symmetry lets the spins cant when they lie along some of these directions. The projected form leaves out the energy of that canting, which can exceed the whole anisotropy, and reverse its sign.", "The finest k-mesh has 2,592 points. The directions' energies are summed on it by tetrahedra, which have no smearing but converge more slowly with the k-mesh. The density, the spin and orbital moments and the elements' shares have a Gaussian smearing of 0.1 eV. The PAW data and the cutoff, of 528 eV, are the defaults of the DFT code."]}, "run_times": {"this_property": ["r²SCAN single point (11 atoms, 324 k-points, spin-polarised): 33 s on 8 vCPUs (Intel Xeon).", "NumPy and SciPy, dipolar sum over the spin density: 4 s on 8 vCPUs (Intel Xeon).", "r²SCAN single point with force-theorem magnetic anisotropy, continued from the converged state (11 atoms, 324 k-points, 2,592-point k-mesh for the non-self-consistent bands, spin-polarised): 4.4 min on 8 vCPUs (Intel Xeon).", "Together these used 40 vCPU-minutes."]}}